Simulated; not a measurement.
{"formula": "BaSrMg2Si2", "space_group": "P4mm", "property": "relaxed structure and formation energy", "method": {"name": "r²SCAN", "program": "dft", "known_error": "On alloys and other crystals with few anions or none in our tests, it missed measured formation enthalpies by 0.05 eV per atom and volumes by 1.5% on average. Its competing phases and elements may have used one too. Put on one zero, their energies agreed within 0.13 meV per atom in nine of ten, but about one magnetic run in fifty ended in another state."}, "notes": ["A learned potential took the relaxation's first steps, and DFT finished it. No distortion of lower symmetry was looked for, except any that an order of spins or orbitals brings, so the crystal may be unstable against one.", "The hull is built from a list of measured and predicted phases of these elements, in the same method. Most of those were relaxed by a learned potential and then loosely by DFT, which in a few left the potential's cell as it was.", "The states at the Fermi level are averaged over about 0.1 eV.", "A label such as Si1 counts that element's sites, in the structure's order.", "Our list of phases has no other structure of this formula, so none was compared."], "values": {"formation_energy_eV_per_atom": -0.468, "energy_above_hull_meV_per_atom": 9, "cohesive_energy_eV_per_atom": 3.23, "band_gap_eV": 0.0, "states_at_fermi_level_per_eV_per_atom": 0.06, "unenhanced_sommerfeld_coefficient_mJ_per_K2_per_mol_of_atoms": 0.14, "density_g_per_cm3": 3.35, "volume_Å3_per_atom": 27.21, "magnetic_order": "none", "dimensions_of_bonding": 3, "is_polar": true, "nearest_neighbours_Å": {"Mg–Si": 2.8, "Sr–Si": 3.38, "Ba–Si": 3.42}, "neighbours": {"Ba": "5 Si (4 at 3.42 and 1 at 3.44 Å), 4 Mg at 3.51 Å and 4 Sr at 4.11 Å", "Sr": "5 Si (4 at 3.38 and 1 at 3.57 Å), 4 Mg at 3.44 Å and 4 Ba at 4.11 Å [1 more Si at 4.15 Å]", "Mg": "4 Si (2 at 2.80 and 2 at 2.82 Å), 4 Mg at 3.25 Å, 2 Sr at 3.44 Å and 2 Ba at 3.51 Å", "Si1": "4 Mg at 2.82 Å, 4 Sr at 3.38 Å and 1 Ba at 3.44 Å", "Si2": "4 Mg at 2.80 Å, 4 Ba at 3.42 Å and 1 Sr at 3.57 Å [1 more Sr at 4.15 Å]"}, "lowest_mixture_of_other_formulas": [{"formula": "BaMgSi", "space_group": "P4/nmm", "share_of_atoms": 0.5, "formation_energy_eV_per_atom": -0.477, "structure_is_from": "the Materials Project"}, {"formula": "SrMgSi", "space_group": "P4/nmm", "share_of_atoms": 0.5, "formation_energy_eV_per_atom": -0.477, "structure_is_by_analogy": true}], "energy_above_that_mixture_meV_per_atom": 9}, "structure": {"cell": {"a": 4.596, "c": 7.728}, "sites": [["Ba", "1a", 0, 0, 0], ["Sr", "1b", 0.5, 0.5, 0.3254], ["Mg", "2c", 0.5, 0, 0.6562], ["Si", "1a", 0, 0, 0.4457], ["Si", "1b", 0.5, 0.5, 0.863]], "relaxed_in": "r²SCAN", "before_relaxation": {"source": "a calculated one from the Open Quantum Materials Database", "space_group": "P4mm", "cell": {"a": 4.594, "c": 7.742}, "sites": [["Ba", "1a", 0, 0, 0], ["Sr", "1b", 0.5, 0.5, 0.3247], ["Mg", "2c", 0.5, 0, 0.6563], ["Si", "1a", 0, 0, 0.4443], ["Si", "1b", 0.5, 0.5, 0.8645]]}}, "notes_on_the_results": {"notes": ["The formation energy is relative to bcc Ba, fcc Sr (ferromagnetic in r²SCAN, unlike the real metal; the moments lower it by about 8 meV per atom), hcp Mg and diamond Si.", "No moments survive from a start with parallel spins.", "It has no gap, as the valence and conduction bands overlap, by at least 0.31 eV."]}, "run_times": {"relaxation_and_ground_state": ["The learned potential PET-MAD, first guess at the structure, which DFT may not use (6 atoms): 11 s on 4 vCPUs (AMD EPYC).", "r²SCAN single point, 4 runs (6 atoms): from 7 s (192 k-points, light settings) to 14 s (512 k-points) on 4 vCPUs (AMD EPYC), summing to 44 s.", "r²SCAN relaxation (6 atoms, 216 k-points, 5 steps): 16 s on 4 vCPUs (AMD EPYC).", "r²SCAN single point with band energies, 3 runs (6 atoms, 294 k-points): from 13 s (bands at 20 k-points) to 22 s (bands at 138 k-points) on 4 vCPUs (AMD EPYC), summing to 48 s.", "r²SCAN single point with band energies (6 atoms, 294 k-points, bands at 418 k-points): 12 s on 16 vCPUs (AMD EPYC).", "Together these used 11 vCPU-minutes."]}}